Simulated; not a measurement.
{"formula": "NaIBr3", "space_group": "P-1", "property": "refractive index and optical absorption", "method": {"name": "r²SCAN+rVV10 by independent particles, moved to HSE06's gap, without excitons, local fields, phonons or spin–orbit coupling", "program": "dft", "known_error": "In our tests on 54 crystals with direct gaps over 1.2 eV, it missed the refractive index measured below the gap by 3% on average, while Abbe numbers were about a quarter too high, and absorption near the edge was often only half the measured."}, "notes": ["Local fields, which are strong in a molecule or a molecular ion, would lower the index most along its bonds, and can halve the birefringence. If p, d or f levels of I form a band edge, spin–orbit coupling mixes them, which can brighten a weak or forbidden transition, though not one that parity forbids, and can shrink the spread between polarisations.", "The onsets share the error of HSE06's gap. In our tests on 150 semiconductors to which it gave 1 to 4 eV, HSE06 missed the measured gap by 0.3 eV on average, and was up to about 1 eV too narrow in ionic ones.", "The remaining notes are on the crystal's structure and ground state.", "The gap of a halide in r²SCAN+rVV10 is typically 25 to 35% too narrow, by our tests.", "With spin–orbit coupling a gap in r²SCAN+rVV10 is usually too narrow, so it needn't be nearer the real one than the gap without."], "caution": "Some of these results are doubtful; see the notes after them.", "structure": {"cell": {"a": 6.212, "b": 7.993, "c": 7.799, "alpha": 72.32, "beta": 72.22, "gamma": 63.91}, "sites": [["Na", "2i", 0.1955, 0.4232, 0.193], ["I", "2i", 0.229, 0.8902, 0.6809], ["Br", "2i", 0.0961, 0.2676, 0.5875], ["Br", "2i", 0.2928, 0.0376, 0.0946], ["Br", "2i", 0.3514, 0.5056, 0.7932]], "relaxed_in": "r²SCAN+rVV10", "starting_structure": "a calculated one from the Alexandria database"}, "values": {"refractive_index_at_long_wavelengths": 2.37, "electronic_permittivity": 5.6, "refractive_index_at_589_nm": 2.73, "refractive_index_at_589_nm_by_polarisation": {"at 19° from c": 1.73, "at 28° from b": 3.05, "at 46° from a": 3.19}, "birefringence_at_long_wavelengths": 1.012, "birefringence_at_589_nm": 1.46, "abbe_number": null, "onset_of_direct_absorption_at_1_per_μm_eV": 2.73, "onset_above_band_gap_eV": 0.16, "onset_of_direct_absorption_at_10_per_μm_eV": 2.88, "direct_absorption_at_589_nm_per_μm": 0, "efficiency_of_an_ideal_solar_cell_0.5_μm_thick_by_direct_absorption_percent": 8.1}, "ground_state": {"method": "r²SCAN+rVV10", "program": "dft", "energy_above_hull_meV_per_atom": 36, "magnetic_order": "none"}, "notes_on_the_results": {"notes": ["Every transition is moved up by 0.67 eV, which makes the least direct gap 2.57 eV, as in HSE06. That is also its band gap.", "The transition across r²SCAN+rVV10's least direct gap, at Γ, is forbidden or nearly so: its Kane energy 2|p|²/m is under 0.01 eV. The first transition at that point whose mean Kane energy is 1 eV or more lies 0.36 eV higher.", "Some polarisation reaches 1 per μm at 2.71 eV, and at 3.54 eV all of them do, a spread of 0.83 eV. The first polarisation lies at 38° from a and the last at 20° from c, 84° apart.", "Up to 10 eV, the mean ε₂, smoothed by 0.1 eV, has peaks of 16 at 3.1 eV, 19 at 3.9 eV and 2.9 at 5.3 eV.", "The mean index rises by 0.5148 from 656 to 486 nm, for an Abbe number of 3.4, which doesn't count, since the crystal absorbs at or near those wavelengths.", "Sunlight (AM1.5G) offers 5.4 mA/cm² above the band gap of 2.57 eV, of which a film 500 nm thick on a mirror, with no reflection at its front, absorbs 3.9. With only the radiative loss of a perfect absorber with that gap, a film's efficiency would be 8.1%.", "Spin–orbit coupling, which is left out, narrows the least direct gap by 0.09 eV, and may move the onsets by as much.", "The remaining notes are on the crystal's structure and ground state.", "The crystal's relaxation moved far from the starting structure."]}, "run_times": {"this_property": ["HSE06 single point with band energies (10 atoms, 36 k-points, bands at 9 k-points): 37 s on 16 vCPUs (Intel Xeon).", "r²SCAN+rVV10 single point with independent-particle optics (10 atoms, 60 k-points, 104 bands, k·p interpolation between the k-points): 1.9 min on 4 vCPUs (Intel Xeon).", "r²SCAN+rVV10 single point with independent-particle optics (10 atoms, 60 k-points, 1 k-point for the optics, 20 empty bands): 56 s on 4 vCPUs (Intel Xeon).", "Together these used 21 vCPU-minutes."]}}